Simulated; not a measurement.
{"material": "amorphous SiO₂/largely crystalline HfO₂ with an oxide layer of 75% Ge and 25% Dy", "family": "dipole layers between amorphous silica and largely crystalline hafnia", "design": {"dopant": "Dy", "codopant": "Ge", "share": 75}, "added_cations_1e14_per_cm2": {"Dy": 1.81, "Ge": 5.44}, "method": "Learned potentials made this structure. NEP89 quenched the two films, and PET-MAD relaxed them, and then, with every mass set to 25 u, melted the middle of the stack at 5000 K, held it at 3200 K for 4.5 ps, cooled it to 1400 K in 9 ps and then to 100 K, and relaxed it. r²SCAN in our DFT code at 500 eV (PAW, Γ point, dipole correction) then relaxed it for up to 12 steps, towards 0.12 eV/Å. Atoms tagged 0 stayed where the potentials put them, and those tagged 2 moved as one body. The undoped stacks' and crystalline oxides' values were calculated beforehand in our DFT code, with the same PAW files. A threshold shift is the vacuum step of a blank, which is the same stack with a layer of HfO₂, less this stack's. The learned potential is poor for open 4f shells, so it melted Y in place of Dy, and only the DFT relaxation tells the two apart. There Dy is trivalent, with its 4f electrons held in the core, so their levels are left out of the gap.", "check_against_measurements": "This method missed its check: for six elements, differences between mean shifts were 0.32 V off, where 0.25 was allowed and predicting no change gives 0.44. That supports a large change's direction, and not its size. The other quantities are unchecked. Measured with Dy alone, in other stacks: about −0.25 V from a 1 nm cap, of which an unknown share reached the interface (Van Elshocht et al., Journal of Vacuum Science and Technology B 27, 209, 2009). No measured shift was compared for Ge.", "limits": "There is no silicon channel, gate metal or fixed charge, and the layer was put at the interface by hand. The potentials have no explicit long-range electrostatics. PET-MAD's energies favour large dipoles more than r²SCAN's do, so it probably exaggerates differences between layers. The slab's free faces can set its gap. The melt's height is fixed by an assumed volume for each oxide, which the added thickness mostly repeats.", "note": "This is one small glass. Its step scatters from glass to glass by 0.6 to 1.2 V, depending on the layer, so only the mean of many is a prediction. A state's shares are as our DFT code divides it among the atoms, and another division would give other shares.", "caution": "Some of these results are doubtful; see the notes after them.", "zero_of_the_shifts": "The blank only adds HfO₂ to HfO₂, which should shift nothing, yet its vacuum step lies 0.26 ± 0.05 V from that of the stack with no layer, for an unknown cause. So the zero of these shifts is unsure by about that much, and those from the blank were mostly more negative than the measured ones. This layer's mean shift is negative from the blank and positive from the stack with no layer, so the calculation doesn't show which way it moves a threshold.", "threshold_shift_of_all_cells_V": {"mean": -0.14, "standard_error": 0.072, "cells": 127, "mean_from_the_stack_with_no_layer": 0.128}, "r2SCAN": {"vacuum_step_hafnia_less_silica_eV": -1.76, "slab_gap_eV": 4.087, "highest_filled_state_shares": {"O": 0.95, "Si": 0.0, "Hf": 0.05, "Dy": 0.0, "Ge": 0.0}, "lowest_empty_state_shares": {"O": 0.44, "Si": 0.01, "Hf": 0.42, "Dy": 0.01, "Ge": 0.13}, "threshold_shift_V": 0.332, "largest_force_left_eV_per_angstrom": 0.064, "dopants": {"Dy": {"effective_coordination_number": 5.42, "oxygen_bond_angstrom": 2.244, "share_of_its_oxygens_on_Si": 0.62, "share_of_its_oxygens_on_Hf": 0.38}, "Ge": {"effective_coordination_number": 4.3, "oxygen_bond_angstrom": 1.794, "share_of_its_oxygens_on_Si": 0.32, "share_of_its_oxygens_on_Hf": 0.64}}, "Si_O_Si_bridges": 42, "oxygens_on_one_Si": 13, "O_O_bonds": 0}, "structure_from_the_learned_potentials": {"cell_angstrom": [10.5, 10.5, 29.0], "elements": "O Si Si Si O O O Si O O O Si Si O Si O Si Si Si O Si O O Si O O O Si Si O O O O O Si O O Si O O Si O O O O Si O O Si O O O O Si O Si O O O Si Si O O Si O O O O O O O O O O O O O O O Hf O O O Hf O O O Hf O O Hf O Hf O O O O Hf O O O Hf O O Hf O O Hf Hf Hf O O O Hf O Hf O O O O O Hf Hf Hf Hf O O O Hf Hf O O Hf O O O Hf Hf Hf O Hf O O O Dy Ge O O O Ge O O O Ge O Ge O O O O O O Dy O Ge O Ge", "tags": "00111100000110111001000110100110001110100111110011010100111110001101111012212111111212121221211121122221122121122121221212122111122212221121222111111111111111111111111", "positions_angstrom": [[3.377, 3.662, 5.831], [4.443, 4.417, 6.815], [7.173, 6.579, 9.051], [1.61, 1.99, 14.0], [9.908, 6.704, 11.884], [4.322, 6.268, 12.137], [4.053, 10.207, 8.28], [3.452, 9.07, 7.277], [10.32, 10.194, 5.644], [0.429, 7.787, 6.928], [9.6, 4.135, 7.142], [5.9, 9.709, 12.018], [4.87, 0.342, 9.491], [0.727, 4.237, 5.187], [7.529, 3.838, 12.867], [4.201, 1.768, 9.766], [4.624, 7.471, 13.205], [1.226, 7.245, 8.276], [0.24, 4.218, 8.261], [6.307, 4.919, 12.881], [5.361, 7.169, 6.759], [0.87, 9.965, 8.099], [9.397, 2.346, 5.154], [9.757, 7.769, 10.657], [0.793, 1.228, 9.98], [4.699, 8.564, 6.372], [8.28, 1.93, 10.273], [9.644, 3.925, 5.555], [10.428, 0.563, 8.774], [5.952, 8.159, 12.5], [9.037, 10.31, 9.192], [4.219, 6.012, 6.692], [7.773, 5.666, 7.787], [6.551, 6.678, 5.767], [1.333, 2.33, 11.091], [7.127, 2.336, 13.173], [9.962, 3.898, 9.582], [0.819, 9.331, 6.599], [2.333, 4.128, 16.963], [2.749, 7.837, 8.114], [1.814, 3.294, 6.034], [8.404, 7.419, 9.752], [2.173, 2.031, 12.436], [5.649, 0.029, 13.394], [8.635, 6.96, 14.228], [5.446, 5.314, 11.489], [6.019, 4.172, 6.422], [0.948, 5.666, 8.372], [7.756, 0.435, 9.957], [6.428, 0.512, 9.035], [9.992, 1.498, 7.521], [3.432, 8.485, 13.31], [1.41, 1.772, 5.623], [3.808, 3.316, 9.781], [2.364, 9.515, 6.148], [7.235, 5.285, 6.277], [7.3, 10.139, 11.289], [2.24, 3.394, 10.246], [0.537, 7.766, 9.664], [9.196, 3.146, 10.748], [10.062, 6.823, 13.518], [4.112, 3.984, 8.339], [5.928, 7.349, 8.287], [10.37, 1.303, 5.94], [6.398, 5.87, 10.303], [10.407, 2.788, 11.746], [1.483, 3.366, 7.632], [9.832, 9.232, 11.426], [4.78, 9.971, 10.86], [8.196, 4.159, 11.454], [4.727, 4.001, 10.917], [8.346, 4.826, 5.161], [9.645, 9.186, 18.287], [3.417, 5.317, 22.029], [10.416, 0.066, 22.026], [7.915, 4.256, 16.403], [6.916, 7.844, 21.839], [5.055, 6.61, 20.177], [3.31, 6.704, 18.023], [3.486, 7.946, 19.701], [8.262, 6.772, 17.103], [2.935, 4.141, 19.737], [5.72, 2.015, 15.824], [10.417, 3.843, 23.414], [5.22, 1.312, 20.25], [8.665, 2.549, 23.786], [8.754, 6.612, 19.884], [1.667, 1.179, 22.308], [5.739, 6.672, 17.175], [5.166, 7.801, 23.794], [3.417, 3.841, 23.411], [0.343, 1.06, 18.055], [5.168, 1.178, 22.308], [10.395, 4.505, 16.264], [1.757, 9.219, 19.372], [5.066, 6.954, 14.724], [3.415, 2.59, 21.825], [9.18, 4.994, 18.055], [7.186, 4.681, 18.754], [1.67, 4.989, 23.845], [3.417, 0.063, 22.023], [8.667, 6.435, 22.326], [1.666, 2.549, 23.779], [1.814, 9.414, 16.726], [1.909, 5.26, 18.585], [8.667, 10.246, 23.842], [10.418, 5.319, 22.033], [6.672, 2.967, 17.5], [10.416, 9.098, 23.421], [3.55, 2.319, 19.639], [8.013, 9.803, 16.316], [5.167, 2.548, 23.78], [10.409, 2.594, 21.827], [10.5, 7.777, 19.612], [5.167, 4.988, 23.844], [10.341, 2.274, 19.749], [10.408, 7.845, 21.84], [8.664, 7.802, 23.801], [0.582, 5.662, 13.996], [6.915, 2.592, 21.826], [0.266, 8.323, 13.849], [8.666, 1.182, 22.311], [7.011, 0.897, 14.489], [5.169, 6.43, 22.322], [6.918, 3.841, 23.414], [0.173, 4.186, 19.243], [8.863, 2.773, 18.237], [2.584, 6.358, 15.542], [8.893, 0.753, 17.589], [3.417, 9.097, 23.418], [6.919, 5.317, 22.031], [1.668, 10.244, 23.839], [6.508, 10.359, 19.758], [5.166, 10.244, 23.84], [1.664, 7.802, 23.793], [8.669, 4.99, 23.846], [6.622, 6.572, 19.013], [3.737, 2.717, 16.202], [6.917, 9.096, 23.42], [1.708, 6.728, 20.203], [1.667, 6.431, 22.322], [6.918, 0.064, 22.026], [3.414, 7.842, 21.837], [8.761, 0.922, 20.089], [2.174, 9.425, 14.654], [8.287, 8.473, 17.387], [4.819, 4.537, 15.936], [3.035, 1.243, 17.89], [4.805, 9.356, 19.519], [1.544, 4.912, 15.303], [4.786, 3.016, 18.1], [7.142, 8.611, 18.756], [8.535, 4.3, 14.043], [4.202, 6.178, 16.334], [6.921, 0.985, 18.158], [9.333, 3.372, 15.335], [0.848, 0.297, 13.553], [0.221, 6.485, 18.12], [2.685, 1.219, 15.03], [8.497, 1.835, 15.875], [0.139, 2.502, 14.52], [8.544, 10.392, 13.744], [7.064, 5.967, 15.173], [2.419, 3.538, 14.548], [9.988, 9.778, 13.082], [1.68, 1.512, 20.192], [1.791, 10.472, 18.05]]}, "structure_after_r2SCAN": {"cell_angstrom": [10.5, 10.5, 29.0], "elements": "O Si Si Si O O O Si O O O Si Si O Si O Si Si Si O Si O O Si O O O Si Si O O O O O Si O O Si O O Si O O O O Si O O Si O O O O Si O Si O O O Si Si O O Si O O O O O O O O O O O O O O O Hf O O O Hf O O O Hf O O Hf O Hf O O O O Hf O O O Hf O O Hf O O Hf Hf Hf O O O Hf O Hf O O O O O Hf Hf Hf Hf O O O Hf Hf O O Hf O O O Hf Hf Hf O Hf O O O Dy Ge O O O Ge O O O Ge O Ge O O O O O O Dy O Ge O Ge", "tags": "00111100000110111001000110100110001110100111110011010100111110001101111012212111111212121221211121122221122121122121221212122111122212221121222111111111111111111111111", "positions_angstrom": [[3.377, 3.662, 5.831], [4.443, 4.417, 6.815], [7.166, 6.57, 9.041], [1.584, 1.928, 13.937], [9.888, 6.677, 11.851], [4.284, 6.236, 12.079], [4.053, 10.207, 8.28], [3.452, 9.07, 7.277], [10.32, 10.194, 5.644], [0.429, 7.787, 6.928], [9.6, 4.135, 7.142], [5.888, 9.648, 11.976], [4.865, 0.34, 9.487], [0.727, 4.237, 5.187], [7.483, 3.795, 12.806], [4.169, 1.749, 9.768], [4.593, 7.432, 13.146], [1.226, 7.245, 8.276], [0.24, 4.218, 8.261], [6.284, 4.899, 12.848], [5.361, 7.169, 6.759], [0.87, 9.965, 8.099], [9.397, 2.346, 5.154], [9.744, 7.748, 10.631], [0.783, 1.227, 9.979], [4.699, 8.564, 6.372], [8.313, 1.867, 10.34], [9.644, 3.925, 5.555], [10.428, 0.563, 8.774], [5.94, 8.1, 12.459], [9.033, 10.297, 9.168], [4.219, 6.012, 6.692], [7.773, 5.666, 7.787], [6.551, 6.678, 5.767], [1.337, 2.332, 11.07], [7.061, 2.3, 13.118], [9.949, 3.866, 9.564], [0.819, 9.331, 6.599], [2.299, 4.056, 16.872], [2.749, 7.837, 8.114], [1.814, 3.294, 6.034], [8.39, 7.415, 9.736], [2.178, 1.961, 12.387], [5.62, -0.037, 13.35], [8.599, 6.919, 14.186], [5.427, 5.295, 11.454], [6.019, 4.172, 6.422], [0.948, 5.666, 8.372], [7.757, 0.403, 9.952], [6.423, 0.54, 9.045], [9.992, 1.498, 7.521], [3.417, 8.466, 13.227], [1.41, 1.772, 5.623], [3.802, 3.302, 9.769], [2.364, 9.515, 6.148], [7.235, 5.285, 6.277], [7.291, 10.067, 11.256], [2.237, 3.405, 10.236], [0.529, 7.762, 9.654], [9.203, 3.125, 10.743], [10.028, 6.787, 13.482], [4.112, 3.984, 8.339], [5.928, 7.349, 8.287], [10.37, 1.303, 5.94], [6.39, 5.854, 10.286], [10.427, 2.819, 11.742], [1.483, 3.366, 7.632], [9.815, 9.208, 11.394], [4.772, 9.935, 10.828], [8.161, 4.127, 11.403], [4.741, 3.961, 10.901], [8.346, 4.826, 5.161], [9.63, 9.105, 18.134], [3.386, 5.238, 21.912], [10.385, -0.013, 21.909], [7.874, 4.178, 16.319], [6.884, 7.765, 21.722], [5.02, 6.527, 20.065], [3.277, 6.625, 17.921], [3.458, 7.868, 19.588], [8.223, 6.695, 17.023], [2.884, 4.075, 19.638], [5.69, 1.958, 15.752], [10.386, 3.764, 23.298], [5.179, 1.224, 20.139], [8.634, 2.47, 23.669], [8.727, 6.556, 19.801], [1.635, 1.101, 22.192], [5.713, 6.619, 17.105], [5.134, 7.723, 23.677], [3.386, 3.762, 23.294], [0.316, 0.976, 17.939], [5.137, 1.1, 22.192], [10.357, 4.434, 16.191], [1.717, 9.155, 19.297], [5.036, 6.908, 14.661], [3.384, 2.511, 21.708], [9.149, 4.921, 17.953], [7.16, 4.623, 18.667], [1.639, 4.91, 23.728], [3.385, -0.016, 21.906], [8.635, 6.356, 22.209], [1.634, 2.47, 23.662], [1.891, 9.314, 16.672], [1.867, 5.186, 18.481], [8.636, 10.167, 23.726], [10.386, 5.24, 21.916], [6.636, 2.905, 17.427], [10.384, 9.02, 23.304], [3.517, 2.264, 19.535], [7.937, 9.743, 16.218], [5.135, 2.469, 23.664], [10.378, 2.515, 21.71], [10.476, 7.71, 19.489], [5.136, 4.909, 23.727], [10.316, 2.203, 19.632], [10.376, 7.767, 21.723], [8.633, 7.724, 23.684], [0.535, 5.613, 13.947], [6.884, 2.513, 21.709], [0.226, 8.288, 13.829], [8.635, 1.103, 22.194], [6.97, 0.847, 14.428], [5.138, 6.352, 22.205], [6.887, 3.762, 23.297], [0.136, 4.117, 19.152], [8.838, 2.69, 18.144], [2.568, 6.284, 15.446], [8.861, 0.678, 17.482], [3.385, 9.018, 23.301], [6.887, 5.238, 21.914], [1.636, 10.165, 23.722], [6.477, 10.294, 19.653], [5.134, 10.165, 23.723], [1.633, 7.724, 23.676], [8.637, 4.911, 23.73], [6.609, 6.515, 18.934], [3.714, 2.652, 16.108], [6.886, 9.018, 23.303], [1.674, 6.652, 20.09], [1.636, 6.353, 22.206], [6.886, -0.015, 21.909], [3.383, 7.763, 21.72], [8.736, 0.837, 19.984], [2.15, 9.378, 14.586], [8.25, 8.402, 17.263], [4.798, 4.477, 15.856], [3.008, 1.182, 17.802], [4.786, 9.26, 19.407], [1.516, 4.853, 15.226], [4.749, 2.954, 18.013], [7.14, 8.559, 18.657], [8.505, 4.242, 13.974], [4.184, 6.12, 16.244], [6.892, 0.919, 18.066], [9.304, 3.307, 15.252], [0.822, 0.255, 13.498], [0.184, 6.417, 18.012], [2.656, 1.152, 14.963], [8.468, 1.773, 15.79], [0.111, 2.43, 14.467], [8.52, 10.368, 13.684], [7.024, 5.894, 15.107], [2.378, 3.477, 14.462], [9.962, 9.74, 13.045], [1.65, 1.427, 20.077], [1.776, 10.404, 17.969]]}, "notes_on_the_results": {"known_limit": "Where our DFT code holds a lanthanide's 4f shell in the core, it uses pslibrary's PAW files with an added f projector. That projector was set by agreement with VASP, so a repeat in VASP isn't wholly independent. "}, "run_times": ["melt and quench of 2 cells with the learned potential PET-MAD, 64 runs (167 atoms): 2,056 to 4,812 s each on 4 vCPUs (AMD EPYC, Intel Xeon).", "r²SCAN relaxation in our DFT code, 127 runs (167 atoms): 103 to 2,742 s each on 16 vCPUs (AMD EPYC, Intel Xeon).", "HSE06 single point in our DFT code, 4 runs (167 atoms): 572 to 2,752 s each on 16 vCPUs (AMD EPYC, Intel Xeon)."]}